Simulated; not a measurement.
{"formula": "Li2NiO2", "space_group": "Immm", "property": "effective masses", "method": {"name": "r²SCAN+U without spin–orbit coupling or phonons, as the bare bands' conductivity masses, averaged over each edge's carriers at 300 K", "program": "The DFT code and BoltzTraP2 26.3.1", "known_error": "We have no test on the edges of a gap that may lie between d levels, whose masses depend strongly on the functional and the U."}, "notes": ["A carrier's mass is the harmonic mean over directions.", "The distance to the next band is the least at one k-point, among the states within 0.1 eV of the edge.", "Coordinates of k are in the reciprocal axes of the conventional cell.", "The remaining notes are on the crystal's structure and ground state.", "A real form can lie above another if it is made at high pressure or temperature. DFT can also misrank two forms, as r²SCAN puts rutile above anatase, and hcp Co above bcc.", "In a compound of low-spin Fe, Co or Ni without moments, the gap in r²SCAN+U can be too wide as well as too narrow."], "caution": "Some of these results are doubtful; see the notes after them.", "structure": {"cell": {"a": 2.769, "b": 3.738, "c": 8.918}, "sites": [["Li", "4i", 0, 0, 0.2995], ["Ni", "2a", 0, 0, 0], ["O", "4j", 0.5, 0, 0.1423]], "relaxed_in": "r²SCAN+U (U = 2.4 eV on Ni)", "starting_structure": "a measured one from the Crystallography Open Database"}, "values": {"electron_mass_mₑ": 1.5, "electron_masses_by_direction_mₑ": {"along a": 0.9, "along c": 1.4, "along b": 7.6}, "electron_density_of_states_mass_mₑ": 3.2, "effective_density_of_conduction_states_at_300_K_per_cm3": 1.5e+20, "conduction_bottom_at": "near k = (0.28, 0.01, 1)", "distance_to_the_next_conduction_band_eV": 3.09, "hole_mass_mₑ": 3.0, "hole_masses_by_direction_mₑ": {"along a": 2.0, "along c": 2.2, "along b": 25}, "hole_density_of_states_mass_mₑ": 6.0, "effective_density_of_valence_states_at_300_K_per_cm3": 3.6e+20, "valence_top_at": "zone-boundary point k = (0, 0, 1)", "distance_to_the_next_valence_band_eV": 0.33}, "ground_state": {"method": "r²SCAN+U", "program": "dft", "energy_above_hull_meV_per_atom": 56, "magnetic_order": "none"}, "notes_on_the_results": {"notes": ["The gap of these bands, 2.15 eV, is well under HSE06's with spin–orbit coupling, 3.78, but HSE06 can overstate the gaps of such compounds, so either may be the nearer.", "The remaining notes are on the crystal's structure and ground state.", "The crystal lies 56 meV per atom above another structure of this formula, one from the Materials Project in space group P-3m1."]}, "run_times": {"this_property": ["r²SCAN+U single point with band energies, 6 runs (5 atoms, 972 k-points): from 8 s (bands at 2 k-points) to 13 s (bands at 320 k-points) on 4 vCPUs (AMD EPYC), summing to 57 s.", "BoltzTraP2, band interpolation and Boltzmann transport (5 atoms, 3 bands, 704 irreducible k-points): 19 s on 4 vCPUs (AMD EPYC).", "Together these used 5.1 vCPU-minutes."]}}